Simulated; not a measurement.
{"formula": "MgPtTeO6", "space_group": "P-31c", "property": "lattice thermal conductivity", "of": {"temperature_K": 600}, "method": {"name": "the phonons' Boltzmann equation with three-phonon, four-phonon and isotope scattering, and wave-like tunnelling between branches, on forces from r²SCAN", "program": "The DFT code, phono3py 4.13 and FourPhonon 1.3, with our own scripts for the force constants", "known_error": "In our test of r²SCAN near 300 K on 44 crystals that are bonded in three dimensions, it lay typically 13% above single crystals' measured values and 50% above polycrystals', and one in ten was off by a factor of 2."}, "notes": ["The crystal is taken as perfectly ordered, and any mixing of its elements on one kind of site, as in a solid solution, would usually lower the conductivity, and greatly if their masses differ widely.", "The conductivity is a mean over directions, for the perfect lattice as it is at 0 K, whether or not that survives to this temperature.", "The force constants were fitted to the forces in 78 randomly displaced supercells, with Born charges found by perturbation theory with r²SCAN.", "The strongest bonds set the cubic forces' share, which says little of a loosely held atom.", "The carriers' medians are weighted by the heat that each mode carries, and that of the free path needn't be the product of the other two. These medians follow whichever modes still carry the heat, so more scattering can raise them.", "The carriers' speed along a direction is only its part that way, and the figures that name no direction are of the mean.", "Branches are counted from the lowest at each wavevector.", "The phonons' mesh has 405 wavevectors, and a listed mode's share of the heat is that of all its equivalent wavevectors together. The modes nearest Γ also stand for the longer waves that the mesh misses, so their shares, and those of the lowest frequencies, depend on the mesh.", "Tunnelling between branches is in the conductivity, and is left out of the shares of the heat and of the medians.", "Wavevectors q are in the reciprocal axes of the conventional cell.", "The values leave out spin–orbit coupling.", "The remaining notes are on the crystal's structure and ground state.", "In our tests on compounds of Rh, Ir, Pd, Pt or Au with oxygen or a halogen, the gap in r²SCAN was typically 30 to 50% narrower than HSE06's, which may itself be too wide."], "structure": {"cell": {"a": 5.127, "c": 8.96}, "sites": [["Mg", "2b", 0, 0, 0], ["Pt", "2c", "1/3", "2/3", 0.25], ["Te", "2d", "2/3", "1/3", 0.25], ["O", "12i", 0.0099, 0.354, 0.6326]], "relaxed_in": "r²SCAN", "starting_structure": "a calculated one from the Alexandria database"}, "values": {"conductivity_W_per_m_K": 7.7, "conductivity_by_axis_W_per_m_K": {"a": 10, "b": 10, "c": 2.9}, "isotopically_pure_conductivity_W_per_m_K": 7.8, "conductivity_in_100_nm_grains_W_per_m_K": 5.7, "conductivity_by_axis_within_one_100_nm_grain_W_per_m_K": {"a": 7.4, "b": 7.4, "c": 2.5}, "frequency_below_which_heat_is_carried_in_100_nm_grains_cm-1": {"50%": 106, "90%": 212}, "percent_of_heat_by_the_lowest_three_branches_in_100_nm_grains": 40, "lattice_thermal_diffusivity_mm2_per_s": 2.3, "isochoric_heat_capacity_MJ_per_m3_K": 3.32, "heat_carriers": {"median_free_path_nm": 23, "median_speed_km_per_s": 3.0, "median_lifetime_ps": 7.2, "percent_of_heat_capacity_that_carries_half_the_heat": 1.8}, "heat_carriers_along_the_best_direction": {"median_speed_km_per_s": 2.4, "median_lifetime_ps": 7.3, "percent_of_heat_capacity_that_carries_half_the_heat": 1.0}, "heat_carriers_along_the_worst_direction": {"median_speed_km_per_s": 1.8, "median_lifetime_ps": 6.7, "percent_of_heat_capacity_that_carries_half_the_heat": 0.79}, "frequency_below_which_heat_is_carried_cm-1": {"50%": 97, "90%": 174}, "percent_of_heat_by_frequency_cm-1": {"0 to 50": 16, "50 to 100": 37, "100 to 150": 27, "150 to 200": 12, "200 to 250": 4, "250 to 300": 2, "over 300": 3}, "percent_of_heat_by_branch": {"1": 10, "2": 24, "3": 14, "4": 6, "5": 15, "6": 8, "7 to 54": 21}, "modes_that_carry_the_most_heat": [{"branch": 2, "at": "q = (1/9, 0, 0)", "equivalent_wavevectors": 6, "frequency_cm-1": 31, "speed_km_per_s": 3.6, "lifetime_ps": 95, "percent_of_heat": 9.6}, {"branch": 3, "at": "q = (1/9, 0, 0)", "equivalent_wavevectors": 6, "frequency_cm-1": 55, "speed_km_per_s": 6.4, "lifetime_ps": 17, "percent_of_heat": 5.4}, {"branch": 3, "at": "q = (1/9, 0, 1/5)", "equivalent_wavevectors": 12, "frequency_cm-1": 62, "speed_km_per_s": 5.7, "lifetime_ps": 6.7, "percent_of_heat": 2.8}, {"branch": 5, "at": "q = (2/9, 0, 1/5)", "equivalent_wavevectors": 12, "frequency_cm-1": 108, "speed_km_per_s": 5.3, "lifetime_ps": 6.8, "percent_of_heat": 1.9}, {"branch": 1, "at": "q = (1/9, 0, 1/5)", "equivalent_wavevectors": 12, "frequency_cm-1": 33, "speed_km_per_s": 3.0, "lifetime_ps": 17, "percent_of_heat": 1.9}, {"branch": 5, "at": "q = (1/9, 1/9, 1/5)", "equivalent_wavevectors": 6, "frequency_cm-1": 97, "speed_km_per_s": 5.1, "lifetime_ps": 11, "percent_of_heat": 1.5}, {"branch": 2, "at": "q = (2/9, −1/9, 1/5)", "equivalent_wavevectors": 6, "frequency_cm-1": 59, "speed_km_per_s": 3.3, "lifetime_ps": 26, "percent_of_heat": 1.5}, {"branch": 4, "at": "q = (1/9, 1/9, 0)", "equivalent_wavevectors": 6, "frequency_cm-1": 93, "speed_km_per_s": 5.4, "lifetime_ps": 7.8, "percent_of_heat": 1.3}], "heat_capacity_weighted_anharmonic_linewidth_percent_of_frequency": 2.1, "cubic_forces_at_classical_thermal_displacements_percent_of_harmonic": 17, "four_phonon_percent_of_heat_carrying_phonons_scattering": 8, "tunnelling_percent_of_conductivity": 6}, "ground_state": {"method": "r²SCAN", "program": "dft", "energy_above_hull_meV_per_atom": 0, "magnetic_order": "none"}, "notes_on_the_results": {"notes": ["The conductivity would be 9% higher without four-phonon scattering, and 1% lower in the relaxation-time approximation.", "Our own correction for the longest sound waves, which phono3py's mesh samples poorly, gives 10% of the conductivity.", "The grains' walls are taken to scatter every phonon. The conductivity in grains includes 0.43 W/(m K) of tunnelling, which was calculated again with the walls' scattering added to the modes' widths. The values by axis within one grain include tunnelling.", "Tunnelling isn't calculated again for the mean values without four-phonon scattering and with one isotope of each element, but is held at 0.43 W/(m K).", "By the fitted force constants, the lowest optical mode at Γ is 75 cm⁻¹, moving the atoms mostly perpendicular to c, with 50% of its kinetic energy on Pt, 30% on Te and 20% on O; and the lowest mode of the waves that double the cell, at A, is 51 cm⁻¹, moving the atoms mostly perpendicular to c, with 46% of its kinetic energy on Pt, 29% on Te and 21% on O. A mode can be low because its atoms are heavy, so these shares needn't show which atom is held most loosely.", "A separate calculation of its harmonic spectrum, by frozen waves, found no imaginary mode at its own wavevectors."]}, "run_times": {"this_property": ["Drawing of randomly displaced supercells: 2 s on 4 vCPUs (AMD EPYC).", "r²SCAN single point, 66 runs: from 8 s (72 atoms, 6 k-points) to 20 s (90 atoms, 2×2×2 k-mesh) on 16 vCPUs (AMD EPYC), summing to 14 min.", "r²SCAN single point, 16 runs (54 atoms): from 15 s (6 k-points) to 25 s (2×2×2 k-mesh) on 4 vCPUs (AMD EPYC), summing to 5.0 min.", "r²SCAN DFPT permittivity and Born charges with their ground state (18 atoms, 75 k-points, further k-points of its own for the field's response): 16 s on 16 vCPUs (AMD EPYC).", "phono3py and FourPhonon, phonon Boltzmann transport with three-phonon scattering and randomly sampled four-phonon processes, after a fit of force constants to given forces (18 atoms, 405 three-phonon q-points): 4.6 min on 16 vCPUs (AMD EPYC).", "Together these used 5.3 vCPU-hours."]}}